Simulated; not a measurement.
{"formula": "BiSF", "space_group": "Pnma", "property": "Seebeck coefficient against doping and temperature", "of": {"carriers": "electrons"}, "method": {"name": "Boltzmann equation at a constant relaxation time, on r²SCAN's bands with spin–orbit coupling and without rVV10", "program": "The DFT code and BoltzTraP2 26.3.1", "known_error": "In our only tests with gaps over 1 eV in r²SCAN, on three oxides and TiCoSb, whose gaps reach 2.2 eV, it fell short of all 14 measured coefficients, typically by a third. Our checks add no k-points between the lines that a note describes, so a value can occasionally be off by several times what they show, above all where many bands cross near an edge, as in a supercell."}, "notes": ["Each mass is that of one parabolic band with as many electrons and the same conductivity or Seebeck coefficient.", "The values without an axis are for grains of all orientations side by side.", "While one sign of carrier conducts, the coefficient depends on how the relaxation time changes with energy, and not on its length. The second set of values has scattering in proportion to the density of states, which in doped crystals missed measurements by more, nearly always falling short, and sometimes had the wrong sign.", "The highest power factor is sought among the dopings of 10¹⁷ to 10²¹ per cm³ that give the coefficient the carriers' own sign, and leave the Fermi level within 0.5 eV of the gap.", "Doping only moves the Fermi level in the static crystal's bands, which is crude at 10²¹ per cm³. Phonon drag and polarons are left out, and whether the crystal can be so doped or so heated isn't calculated.", "The remaining notes are on the crystal's structure and ground state.", "Without spin–orbit coupling, the gap in r²SCAN+rVV10 of a compound of Pb, Bi or Po can be far wider than the real one, as it is in PbTe and Bi₂Te₃.", "With spin–orbit coupling a gap in r²SCAN+rVV10 is usually too narrow, so it needn't be nearer the real one than the gap without."], "values": {"net_doping_per_cm3": [1e+18, 1e+19, 1e+20, 1e+21], "seebeck_coefficient_microvolt_per_K": {"300 K": [-567, -370, -182, -40], "600 K": [-646, -448, -253, -82], "900 K": [-693, -495, -298, -120]}, "seebeck_coefficient_with_scattering_by_density_of_states_microvolt_per_K": {"300 K": [-516, -320, -144, -25], "600 K": [-608, -410, -217, -47], "900 K": [-652, -454, -258, -73]}, "seebeck_coefficient_by_axis_microvolt_per_K": {"a": {"300 K": [-556, -359, -169, -32], "600 K": [-631, -433, -237, -81], "900 K": [-685, -487, -292, -128]}, "b": {"300 K": [-571, -374, -187, -41], "600 K": [-651, -452, -256, -76], "900 K": [-691, -492, -295, -106]}, "c": {"300 K": [-576, -378, -187, -50], "600 K": [-659, -461, -266, -112], "900 K": [-724, -526, -331, -166]}}, "conductivity_over_relaxation_time_1e18_per_ohm_m_s": {"300 K": [0.037, 0.37, 3.6, 27], "600 K": [0.032, 0.32, 3.2, 25], "900 K": [0.028, 0.28, 2.8, 23]}, "conductivity_over_relaxation_time_by_axis_1e18_per_ohm_m_s": {"a": {"300 K": [0.033, 0.33, 3.0, 17], "600 K": [0.025, 0.25, 2.4, 17], "900 K": [0.021, 0.21, 2.0, 16]}, "b": {"300 K": [0.068, 0.68, 6.6, 55], "600 K": [0.061, 0.61, 6.0, 50], "900 K": [0.054, 0.54, 5.3, 44]}, "c": {"300 K": [0.011, 0.11, 1.1, 9.2], "600 K": [0.01, 0.1, 1.0, 9.4], "900 K": [0.01, 0.1, 1.0, 9.7]}}, "undoped_seebeck_coefficient_microvolt_per_K": {"900 K": -278}, "undoped_seebeck_coefficient_with_scattering_by_density_of_states_microvolt_per_K": {"900 K": -803}, "undoped_seebeck_coefficient_by_axis_microvolt_per_K": {"a": {"900 K": -124}, "b": {"900 K": -584}, "c": {"900 K": 321}}, "undoped_conductivity_over_relaxation_time_1e18_per_ohm_m_s": {"900 K": 0.00037}, "undoped_conductivity_over_relaxation_time_by_axis_1e18_per_ohm_m_s": {"a": {"900 K": 0.00031}, "b": {"900 K": 0.00059}, "c": {"900 K": 0.00022}}, "undoped_carriers_of_each_sign_per_cm3": {"900 K": 8500000000000000.0}, "fermi_level_above_the_conduction_band_bottom_eV": {"300 K": [-0.11, -0.04, 0.03, 0.19], "600 K": [-0.27, -0.15, -0.02, 0.18], "900 K": [-0.45, -0.27, -0.09, 0.15]}, "conductivity_mass_in_electron_masses": {"300 K": [0.75, 0.76, 0.79, 1.0], "600 K": [0.87, 0.87, 0.89, 1.1], "900 K": [0.99, 1.0, 1.0, 1.2]}, "seebeck_mass_in_electron_masses": {"300 K": [1.8, 1.8, 1.8, 1.3], "600 K": [1.6, 1.6, 1.6, 1.4], "900 K": [1.6, 1.6, 1.6, 1.5]}, "highest_power_factor_over_relaxation_time_1e10_W_per_m_K2_s": {"300 K": 12, "600 K": 24, "900 K": 36}, "doping_at_that_power_factor_per_cm3": {"300 K": 1e+20, "600 K": 3e+20, "900 K": 5e+20}, "seebeck_coefficient_at_that_power_factor_microvolt_per_K": {"300 K": -156, "600 K": -169, "900 K": -168}, "gap_of_these_bands_eV": 1.76}, "structure": {"cell": {"a": 6.697, "b": 3.915, "c": 8.539}, "sites": [["Bi", "4c", 0.244, 0.25, 0.0888], ["S", "4c", 0.0314, 0.25, 0.8259], ["F", "4c", 0.1333, 0.25, 0.4541]], "relaxed_in": "r²SCAN+rVV10", "starting_structure": "a calculated one from the Alexandria database"}, "ground_state": {"method": "r²SCAN+rVV10", "program": "dft", "energy_above_hull_meV_per_atom": 3, "magnetic_order": "none"}, "notes_on_the_results": {"notes": ["The bands have a gap of 1.76 eV, against a gap of 2.26 eV without spin–orbit coupling.", "Within 0.3 eV of their bottom, the conduction bands have minima at a point near k = (0.32, 0, 0) (2 valleys) and at a point near k = (0, 0.38, 0.5) (2 valleys, 0.27 eV higher). Here k is in the reciprocal axes of the conventional cell. Valleys with a barrier of under 15 meV between them count as one. Where two bands cross, the interpolation can make the crossing look like a valley.", "The sums count the calculated bands' states within 1.2 eV of the band edges, with BoltzTraP2's limit on the Fermi function's argument (fd._FD_XMAX) set to 60. For the second set, our script finds the mean squared velocity at each energy in bins of 0.005 meV, on up to eight randomly shifted k-meshes.", "BoltzTraP2 interpolated the bands from 1,079 k-points that symmetry leaves distinct, and misses further points near the edges by about 1 meV. The crystal's lattice planes lie up to 8.5 Å apart, so each k-point near a band edge was put on a line of 12 across the zone, at right angles to those planes. As a check, the sums were repeated with lines of half as many, and with a Fourier series that is smoother from one line to the next, each time with other random shifts. That changes the given tables of Seebeck coefficients and conductivities by 2% or less, with a coefficient's size taken as at least 86 μV/K and at most 500.", "The undoped values hang on the gap, and the coefficient above all on the assumption that electrons and holes have the same relaxation time. At 900 K they hold only for a perfect crystal, since a real one's defects can outnumber so few carriers. At 300 and 600 K so few carriers cross the gap that they aren't given."]}, "run_times": {"this_property": ["r²SCAN single point, 2 runs (12 atoms): 11 s (54 k-points) and 13 s (168 k-points) on 4 vCPUs (AMD EPYC).", "r²SCAN single point with band energies (12 atoms, 54 k-points, bands at 86 k-points): 9 s on 16 vCPUs (AMD EPYC).", "r²SCAN single point with band energies, 2 runs (12 atoms, 54 k-points): 7 s (bands at 10 k-points) and 16 s (bands at 44 k-points) on 4 vCPUs (AMD EPYC).", "r²SCAN+SOC single point with band energies, 4 runs (12 atoms, 54 k-points): from 8 s (bands at 21 k-points) to 80 s (bands at 257 k-points) on 16 vCPUs (Intel Xeon), summing to 2.8 min.", "r²SCAN+SOC single point with band energies, 3 runs (12 atoms, 54 k-points): from 42 s (bands at 202 k-points) to 64 s (bands at 201 k-points) on 16 vCPUs (Intel Xeon), summing to 2.5 min.", "BoltzTraP2, band interpolation and Boltzmann transport, 3 runs (12 atoms, 10 bands): from 19 s to 39 s (both of those: 1,079 irreducible k-points) on 4 vCPUs (AMD EPYC), summing to 93 s.", "BoltzTraP2, band interpolation and search for valleys (12 atoms, 10 bands, 481 irreducible k-points): 11 s on 4 vCPUs (AMD EPYC).", "Together these used 98 vCPU-minutes."]}}